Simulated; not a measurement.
{"formula": "Sr2Ca2Bi2Cu3O10", "space_group": "I4/mmm", "property": "electric field gradients and quadrupole couplings", "method": {"name": "r²SCAN+U (U = 3 eV on Cu)", "program": "dft", "known_error": "In our tests on 74 crystals, none a known magnet or with a U, 83 quadrupole couplings lay typically 10% from the measured ones, but small ones can be far off, and in four salts with nearly degenerate d orbitals Fe's Mössbauer splittings were mostly 1.6 to 3 times too large."}, "notes": ["The gradients are for atoms at rest. Vzz is the tensor's principal value of largest size. A coupling is the size of eQVzz/h, for the isotope's tabulated quadrupole moment Q (Stone, IAEA, INDC(NDS)-0833, 2021, and for Bi arXiv:2503.19488). A site's number counts its element's sites in the structure's order. The gradients are calculated with harder PAW data than usual, which can change the gradients at elements other than Bi by about a tenth.", "Spin–orbit coupling is left out, which can move the gradients at and beside Bi. In our tests it moved some heavy elements' by next to nothing, and Bi's in Bi₂Se₃ by over half.", "The gradients are those of the magnetic state, whose order, uneven filling of the orbitals or slight distortion can give a site a gradient or an asymmetry that the structure's symmetry forbids. Where it makes a site's atoms differ, the largest is given. An NQR line leaves out the hyperfine field of that order, which would split it.", "The remaining notes are on the crystal's structure and ground state.", "r²SCAN+U can choose the wrong magnetic order, or give one to a crystal that really has none."], "caution": "The crystal's structure or ground state is in some doubt; see the notes after the results.", "values": {"sites": {"Sr": {"Vzz_1e21_V_per_m2": -3.82, "asymmetry": 0.02, "isotope": "87Sr", "quadrupole_coupling_size_MHz": 28.2, "highest_NQR_line_MHz": 4.69}, "Ca": {"Vzz_1e21_V_per_m2": -1.8, "asymmetry": 0.01, "isotope": "43Ca", "quadrupole_coupling_size_MHz": 1.78, "highest_NQR_line_MHz": 0.381}, "Bi": {"Vzz_1e21_V_per_m2": -94.5, "asymmetry": 0.0, "Vzz_axis": "along c (towards a neighbouring O)", "isotope": "209Bi", "quadrupole_coupling_size_MHz": 965, "highest_NQR_line_MHz": 161}, "Cu1": {"Vzz_1e21_V_per_m2": -0.97, "asymmetry": 0.03, "isotope": "63Cu", "quadrupole_coupling_size_MHz": 5.16, "highest_NQR_line_MHz": 2.58}, "Cu2": {"Vzz_1e21_V_per_m2": -3.08, "asymmetry": 0.01, "isotope": "63Cu", "quadrupole_coupling_size_MHz": 16.4, "highest_NQR_line_MHz": 8.2}, "O1": {"Vzz_1e21_V_per_m2": 11.2, "asymmetry": 0.49, "isotope": "17O", "quadrupole_coupling_size_MHz": 6.92, "highest_NQR_line_MHz": 1.99}, "O2": {"Vzz_1e21_V_per_m2": 7.39, "asymmetry": 0.0, "isotope": "17O", "quadrupole_coupling_size_MHz": 4.58, "highest_NQR_line_MHz": 1.37}, "O3": {"Vzz_1e21_V_per_m2": -8.97, "asymmetry": 0.0, "isotope": "17O", "quadrupole_coupling_size_MHz": 5.55, "highest_NQR_line_MHz": 1.67}, "O4": {"Vzz_1e21_V_per_m2": 11.2, "asymmetry": 0.47, "isotope": "17O", "quadrupole_coupling_size_MHz": 6.93, "highest_NQR_line_MHz": 2.0}}}, "structure": {"cell": {"a": 3.762, "c": 37.521}, "sites": [["Sr", "4e", 0, 0, 0.3684], ["Ca", "4e", 0, 0, 0.4574], ["Bi", "4e", 0, 0, 0.2072], ["Cu", "2a", 0, 0, 0], ["Cu", "4e", 0, 0, 0.0836], ["O", "4c", 0, 0.5, 0], ["O", "4e", 0, 0, 0.1535], ["O", "4e", 0, 0, 0.2944], ["O", "8g", 0, 0.5, 0.0845]], "relaxed_in": "r²SCAN+U (U = 3 eV on Cu)", "starting_structure": "a calculated one from the Materials Project"}, "ground_state": {"method": "r²SCAN+U", "program": "dft", "energy_above_hull_meV_per_atom": 92, "magnetic_order": "antiferromagnetic"}, "notes_on_the_results": {"notes": ["By Löwdin's projections, Bi's p orbital along the axis of Vzz holds 0.69 electrons, and the two across it 0.59 each on average. These counts move charge from anions to cations, so they compare only between sites with like neighbours, and to about 0.03 electron. In our tests an imbalance of under 0.2 electron followed the gradient poorly.", "At Sr, Ca, Cu1, Cu2, O1, O2, O3 and O4, a coarser mesh of k-points may change the gradient by up to a quarter, or by 0.04 × 10²¹ V/m² where it is small.", "The remaining notes are on the crystal's structure and ground state.", "The electrons with a U may settle in several states, and this is the lowest that a search found in this cell.", "The crystal comes out as a metal with its U, which suits insulators: a U favours moments, and an order of charges or orbitals that would open a gap can be missed."]}, "run_times": {"this_property": ["r²SCAN+U single point with electric field gradients, 2 runs (38 atoms, spin-polarised, 800 eV cutoff): 3.5 min (120 k-points) and 9.4 min (200 k-points) on 16 vCPUs (Intel Xeon).", "r²SCAN+U single point (38 atoms, 168 k-points, spin-polarised): 23 min on 16 vCPUs (Intel Xeon).", "Together these used 9.6 vCPU-hours."]}}